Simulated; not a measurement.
{"step": "Al(N(CH3)2)2(Me-amd)* → Al(N(CH3)2)2* + Me-amd*", "abbreviations": {"Me-amd": "N,N'-dimethylacetamidinate, C4H9N2"}, "face": "NiAl(100)", "about": "Part of a network of reactions for the thermal atomic layer deposition of NiAl on itself. The slab was cut from the crystal at rev-vdW-DF2's lattice (a = 2.881 Å), and is 8.6 Å thick, with its lowest 57% of atoms held and Al outermost. In rev-vdW-DF2 its surface energy is 26% above that of the lowest face that was tried, (110), at chemical potentials midway between those of the film's equilibria with its two neighbouring solids. In rev-vdW-DF2's tests of this slab with Cl, CO and an adatom, a finer k-mesh than the energies' moved an energy of adsorption by up to 0.02 eV (1.4%), a wider cell (where the site was the same) by 0.007 eV (0.4%), and more held layers by 0.03 eV (1.9%), where the percentages are of those energies' mean size.", "method": "Plane-wave PAW DFT in our DFT code. rev-vdW-DF2 made the structures and vibrations, from starts that learned potentials proposed, and r²SCAN+rVV10, optB88-vdW and RPBE are single points on those structures. optB88-vdW is close kin to rev-vdW-DF2, so their agreement shows little, and RPBE has no dispersion, so it binds large fragments too weakly. A star marks what is adsorbed. Each fragment is alone in its cell on a clean face, where a film that grows is crowded and rough. Energies are electronic, with no zero-point energy unless they say so. The slab is Al72Ni54, with its lowest 72 atoms held, in a cell of 1.49 nm² by 27.5 Å, with a dipole correction. Its k-mesh is 2×2 shifted for structures and 3×3 shifted for energies, which are extrapolated from a Gaussian smearing of 0.2 eV. Each energy had a search for lower electronic states. rev-vdW-DF2's also tested for a magnet, and the other methods have spin only where it found one. Wavenumbers are with the slab held still, so by the reduced mass the stretch of a bond to one of its atoms is too low, by up to about half where that atom is much the lighter. Reactants and products are each at their lowest found, and apart, from runs that aren't among those timed here. Free molecules and solids were relaxed in rev-vdW-DF2 too, in cells and meshes of their own, and each method has one cutoff for them and the slab. Atoms count as bonded within 1.22 times the sum of their covalent radii plus 0.1 Å, and hollows of different stacking aren't told apart.", "search": "The learned potential PET-MAD began 32 scans, and refined the lowest, which it also tried at 24 other places. Another learned potential climbed from 32 copies of the lowest tops. A second search began from a low pose of Al(N(CH3)2)2(Me-amd)* that DFT had relaxed. DFT tried 3 of the lowest paths, and a lower one may exist. Moves between sites and conformers are taken to be faster than the step. One calculator jumped between all these structures, which is the likely cause of any warning on its trajectory's energy.", "known_errors": ["Against 15 barriers of small molecules on Ru, Rh, Ir and NiAl, derived from measurements (three are those of functionals that match molecular beams, one of them RPBE), the mean absolute error was 0.41 eV (46% of the mean size) in rev-vdW-DF2, 0.50 (55%) in r²SCAN+rVV10, 0.35 (39%) in optB88-vdW and 0.16 (18%) in RPBE. On average rev-vdW-DF2 put the 7 from the gas 0.56 eV (77%) too low, the 5 splittings on the surface 0.29 eV (31%) too low and the 3 recombinations 0.28 eV (22%) too high. In rev-vdW-DF2, 29 differences between them of over 0.2 eV (0.87 on average) were 58% off, and 86% had the right sign. So rev-vdW-DF2 missed our pass mark (0.2 eV and 25%, with differences under 50% off and 85% right in sign). RPBE met it. Trends between faces are barely tested. No measured case had a halogen, a precursor or a large ligand, or was on Mo or a silicide.", "In all 26 whole reactions that were checked against tabulated enthalpies (of metal halides, carbonyls and RuO₄), all four methods put the way from the gaseous precursor to the film too far uphill, by a mean 1.6 to 1.9 eV a molecule (47% to 57% of the mean size). Their spread doesn't show this error, and how it's shared among the steps is unknown.", "A random 162 steps were searched again on PET-MAD alone, about three times as hard and from another seed. In rev-vdW-DF2 its top was over 0.1 eV lower (about 14% of a typical barrier) in 24, and that much higher in 11. Only 10 of the lower ones were converged saddles that lead to the products, and those were at most 0.5 eV lower.", "As a test of the program alone, VASP made r²SCAN+rVV10 single points on the same structures for 1099 steps of smaller fragments without spin. Its barriers differed from our DFT code's by a mean 0.004 eV (0.6% of their mean size), and by at most 0.03."], "outcome": "The top is a saddle that was converged on DFT's forces, with a negative curvature along its mode. DFT relaxations from its two sides gave the structures before and after it. Those could stop at 0.05 eV/Å, so either may be a shelf and no true minimum.", "top_above_the_reactants_eV": {"rev-vdW-DF2": 0.69, "r²SCAN+rVV10": 0.82, "optB88-vdW": 0.68, "RPBE": 0.49, "range": "0.33 eV, 49% of their mean size (0.14 eV without RPBE)"}, "top_above_the_free_molecule_eV": {"rev-vdW-DF2": -3.34, "r²SCAN+rVV10": -3.55, "optB88-vdW": -3.48, "RPBE": -1.07, "range": "2.48 eV, 87% of their mean size (0.21 eV without RPBE)", "signs": "agree"}, "reaction_energy_eV": {"rev-vdW-DF2": -0.27, "r²SCAN+rVV10": -0.17, "optB88-vdW": -0.25, "RPBE": -0.41, "range": "0.24 eV, 87% of their mean size (0.10 eV without RPBE)", "signs": "agree"}, "rates": {"about": "By transition-state theory, at kT/h over the highest in free energy of the top and the two sides, with no tunnelling, diffusion or count of equivalent paths. Where two fragments meet, a constant is per site, and is to be multiplied by both coverages. The adsorbate's atoms vibrate harmonically on a rigid slab, with imaginary modes and those under 50 cm⁻¹ raised to that, which understates the entropy of what is loosely bound.", "°C": [200, 300, 400], "forward": {"rev-vdW-DF2_zero_point_change_to_the_top_eV": -0.03, "rev-vdW-DF2_prefactor_over_the_top_at_300_°C_per_s": "1.4e+13", "log10_rate_constant_per_s": {"rev-vdW-DF2": [6.1, 7.4, 8.2], "r²SCAN+rVV10": [4.7, 6.2, 7.3], "optB88-vdW": [6.2, 7.4, 8.3], "RPBE": [8.3, 9.2, 9.8], "range": [3.6, 3.0, 2.5], "range_without_RPBE": [1.5, 1.2, 1.0]}}, "backward": {"rev-vdW-DF2_zero_point_change_to_the_top_eV": -0.03, "rev-vdW-DF2_prefactor_over_the_top_at_300_°C_per_s": "1.8e+13", "log10_rate_constant_per_s": {"rev-vdW-DF2": [3.2, 5.0, 6.2], "r²SCAN+rVV10": [3.0, 4.8, 6.1], "optB88-vdW": [3.6, 5.3, 6.5], "RPBE": [4.0, 5.7, 6.8], "range": [1.0, 0.9, 0.7], "range_without_RPBE": [0.6, 0.5, 0.4]}}, "from_the_gas": {"about": "Of an ideal gas that is trapped at every collision, and then either leaves or takes this step, on 15 sites a nm².", "collisions_per_site_and_s_at_10_Pa": [5700.0, 5200.0, 4800.0], "log10_chance_per_collision": {"rev-vdW-DF2": [0.0, 0.0, 0.0], "r²SCAN+rVV10": [0.0, 0.0, 0.0], "optB88-vdW": [0.0, 0.0, 0.0], "RPBE": [0.0, -0.9, -2.1], "range": [0.0, 0.9, 2.1], "range_without_RPBE": [0.0, 0.0, 0.0]}}}, "in_rev-vdW-DF2": {"apart": {"Al(N(CH3)2)2(Me-amd)*": "Al to 3 Al; N to 1 Al (×2); N to 2 Al; C to 1 Al", "Al(N(CH3)2)2*": "Al to 4 Al and 1 Ni; N to 1 Al (×2)", "Me-amd*": "N to 2 Al (×2); C to 1 Al"}, "along_the_path": {"before": {"eV_against_the_top_on_the_structures_mesh": -0.33, "parting_Al1–N24_Å": 2.1, "bonded": "Al to 3 Al; N to 1 Al (×2); C to 1 Al; N to 2 Al"}, "top": {"eV_against_the_top_on_the_structures_mesh": 0.0, "parting_Al1–N24_Å": 3.29, "bonded": "Al to 2 Al; N to 1 Al (×2); C to 1 Al; N to 2 Al"}, "after": {"eV_against_the_top_on_the_structures_mesh": -0.44, "parting_Al1–N24_Å": 4.84, "bonded": "Al to 3 Al; N to 1 Al (×2); C to 1 Al; N to 2 Al"}}, "at_the_top": {"bonds_to_the_slab_Å": {"Al1–Al(s)": [2.5, 3.04], "N6–Al(s)": [2.06], "N24–Al(s)": [1.9], "C25–Al(s)": [2.13], "N30–Al(s)": [1.96, 2.08]}, "own_bonds_Å": {"Al1–N6": 1.97, "C2–N6": 1.48, "N6–C7": 1.49, "Al1–N15": 1.8, "C11–N15": 1.45, "N15–C16": 1.46, "C20–N24": 1.46, "N24–C25": 1.48, "C25–C26": 1.53, "C25–N30": 1.54, "N30–C31": 1.48}, "bader_charge_e": -2.93, "bader_charges_e": {"Al1": 1.05, "C2": 0.29, "N6": -1.5, "C7": 0.27, "C11": 0.36, "N15": -1.41, "C16": 0.34, "C20": 0.32, "N24": -1.33, "C25": -0.0, "C26": 0.02, "N30": -1.46, "C31": 0.29}, "work_function_eV": {"clean": 4.24, "with_it": 3.44}, "largest_move_of_a_slab_atom_Å": 0.22, "wavenumbers_cm-1": "31i 60 65 72 83 111 126 128 152 166 171 177 188 202 222 233 240 252 253 263 265 289 298 299 338 341 348 351 363 376 382 462 495 502 551 636 645 704 782 881 968 983 1008 1018 1035 1051 1056 1071 1073 1076 1088 1097 1102 1123 1132 1135 1153 1165 1193 1256 1348 1378 1380 1388 1392 1401 1406 1410 1417 1418 1423 1424 1427 1431 1433 1442 1445 1449 1451 1462 1467 2777 2852 2857 2879 2884 2888 2892 2898 2906 2920 2950 2953 2954 2963 2967 2971 2973 2979 3006 3012 3029", "structure_Å": "Al1 0.00 0.00 2.37; C2 -2.54 -1.39 2.84; H3 -3.18 -2.27 2.63; H4 -2.47 -1.28 3.93; H5 -3.04 -0.51 2.43; N6 -1.21 -1.55 2.22; C7 -0.55 -2.72 2.86; H8 -0.51 -2.60 3.95; H9 0.48 -2.83 2.49; H10 -1.11 -3.65 2.63; C11 -0.12 0.06 5.31; H12 -0.49 0.96 5.85; H13 0.60 -0.44 5.99; H14 -0.97 -0.62 5.18; N15 0.49 0.41 4.05; C16 1.62 1.31 4.23; H17 2.08 1.57 3.26; H18 1.32 2.25 4.73; H19 2.41 0.84 4.86; C20 -1.05 3.32 2.74; H21 -1.03 4.42 2.56; H22 -1.33 3.15 3.79; H23 -0.01 2.96 2.61; N24 -1.91 2.61 1.80; C25 -3.31 3.09 1.74; C26 -3.79 3.85 2.97; H27 -4.84 4.14 2.85; H28 -3.70 3.27 3.91; H29 -3.22 4.78 3.10; N30 -4.22 1.89 1.44; C31 -4.81 1.28 2.66; H32 -5.31 0.34 2.38; H33 -4.03 1.06 3.41; H34 -5.56 1.93 3.12; Al(s) 0.78 0.44 0.03; Al(s) -1.34 -1.63 0.17; Al(s) -1.30 2.40 0.01; Al(s) -3.35 4.37 0.02; Al(s) -5.39 2.43 -0.05; Al(s) -3.45 0.59 0.01"}}, "notes": ["Whatever has over nine atoms other than H is in a wider cell than the rest. Each energy is taken against its own cell's clean slab.", "No barrier was sought between the gas and its adsorbed state."], "run_times": ["a search for a fragment's poses with the learned potential PET-MAD (160 atoms): 1,473 s on 16 vCPUs (AMD EPYC).", "a search for a step's saddles with the learned potential PET-MAD, 2 runs (160 atoms): 2,350 to 2,543 s each on 16 vCPUs (AMD EPYC, Intel Xeon).", "rev-vdW-DF2 search for a saddle and its ends in our DFT code, with the learned potential PET-MAD choosing the steps, 3 runs (160 atoms): 520 to 2,688 s each on 16 vCPUs (Intel Xeon).", "rev-vdW-DF2 relaxation of a slab in our DFT code (126 atoms): 69 s on 16 vCPUs (Intel Xeon).", "rev-vdW-DF2 single point on a slab in our DFT code, with a search for lower electronic states, 3 runs (126 to 160 atoms): 41 to 1,031 s each on 16 vCPUs (AMD EPYC, Intel Xeon).", "r²SCAN+rVV10 single point on a slab in our DFT code, with a search for lower electronic states, 2 runs (126 to 160 atoms): 311 to 610 s each on 16 vCPUs (Intel Xeon).", "optB88-vdW single point on a slab in our DFT code, with a search for lower electronic states, 2 runs (126 to 160 atoms): 85 to 259 s each on 16 vCPUs (AMD EPYC, Intel Xeon).", "RPBE single point on a slab in our DFT code, with a search for lower electronic states, 2 runs (126 to 160 atoms): 103 to 196 s each on 16 vCPUs (AMD EPYC, Intel Xeon).", "searches for saddles and their ends with a learned potential, and not DFT (160 atoms): 33 s on one shared H100.", "rev-vdW-DF2 force constants of an adsorbate by finite differences in our DFT code, 6 runs (160 atoms): 721 to 2,614 s each on 16 vCPUs (AMD EPYC, Intel Xeon)."]}